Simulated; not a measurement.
{"formula": "EuCu2Sb2", "space_group": "P4/nmm", "property": "magnetic moments under pressure", "method": {"name": "r²SCAN, from cells of slightly less and more volume with the shape and atoms relaxed, at 0 K", "program": "dft", "known_error": "In our tests of r²SCAN on three strongly magnetic metals, the net moment's fall with pressure was within 12% of the measured one in two of them, but three times too small in YFe₂, and in 29 crystals whose d ln m/d ln V was 1 or more, another meta-GGA found no magnetic order in half, and typically differed by a factor of two in the rest."}, "notes": ["The values leave out spin–orbit coupling.", "The remaining notes are on the crystal's structure and ground state.", "r²SCAN puts Eu's filled 4f levels too high, which narrows the gap of a compound of divalent Eu or closes it, and its volume can be 5% too small.", "r²SCAN can choose the wrong magnetic order in a metal."], "caution": "Some of these results are doubtful; see the notes after them.", "values": {"log_moment_slope_with_log_volume": 0.02, "hydrostatic_bulk_modulus_GPa": 71.7}, "structure": {"origin_choice": 2, "cell": {"a": 4.531, "c": 10.632}, "sites": [["Eu", "2c", 0.25, 0.25, 0.2375], ["Cu", "2a", 0.75, 0.25, 0], ["Cu", "2c", 0.25, 0.25, 0.6319], ["Sb", "2b", 0.75, 0.25, 0.5], ["Sb", "2c", 0.25, 0.25, 0.8699]], "relaxed_in": "r²SCAN", "starting_structure": "a calculated one from the Materials Project"}, "ground_state": {"method": "r²SCAN", "program": "dft", "energy_above_hull_meV_per_atom": 18, "magnetic_order": "antiferromagnetic", "kind_of_order_is_decided_in_this_method": false}, "notes_on_the_results": {"notes": ["With 2% less and more volume (steps of 0.02 in ln V), and the shape and atoms relaxed, in the same magnetic order, the pressure changes by +1.50 and −1.37 GPa, which is a bulk modulus of 71.7 GPa. Each 1% of volume changes a by 0.35% and c by 0.30%.", "The integral of the spin density's size, which is 1.43 μB per atom, changes by −0.04% when squeezed and by +0.04% when stretched, so d ln m/d ln V is 0.02.", "Its elastic constants didn't settle whether the structure is mechanically stable, and these results are for it with its symmetry kept.", "The remaining notes are on the crystal's structure and ground state.", "The magnetic order is undecided, since the lowest states are too close to rank with confidence."]}, "run_times": {"this_property": ["r²SCAN relaxation in a fixed cell, 5 runs (20 atoms, 256 k-points, spin-polarised): from 38 s (2 steps) to 68 s (4 steps) on 16 vCPUs (AMD EPYC), summing to 4.2 min."]}}